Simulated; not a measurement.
{"formula": "Ag3TeS3Br", "space_group": "R3m", "property": "relaxed structure and formation energy", "method": {"name": "r²SCAN+rVV10", "program": "dft"}, "notes": ["A learned potential took the relaxation's first steps, and DFT finished it. No distortion of lower symmetry was looked for, except any that an order of spins or orbitals brings, so the crystal may be unstable against one.", "The values with spin–orbit coupling rest on a further run, with no atom moved. All the others leave it out.", "The hull is built from a list of measured and predicted phases of these elements, in the same method. Most of those were relaxed by a learned potential and then loosely by DFT, which in a few left the potential's cell as it was.", "In our tests the cohesive energies of 22 transition metals missed by 0.4 eV per atom on average, and a compound carries its elements' errors in proportion.", "Our list of phases has no other structure of this formula, so none was compared.", "r²SCAN+rVV10 puts Cu's and Ag's filled d levels too high, so such a compound's gap is typically 0.6 to 1.1 eV too narrow, and can close."], "values": {"formation_energy_eV_per_atom": -0.167, "energy_above_hull_meV_per_atom": 5, "cohesive_energy_eV_per_atom": 3.01, "band_gap_eV": 1.46, "gap_is_direct": false, "least_direct_gap_eV": 1.61, "density_g_per_cm3": 5.19, "volume_Å3_per_atom": 25.1, "magnetic_order": "none", "formation_energy_with_spin_orbit_eV_per_atom": -0.162, "band_gap_with_spin_orbit_eV": 1.41, "least_direct_gap_with_spin_orbit_eV": 1.53, "dimensions_of_bonding": 3, "is_polar": true, "nearest_neighbours_Å": {"Te–S": 2.39, "Ag–S": 2.52, "Ag–Br": 2.77}, "neighbours": {"Ag": "3 S (2 at 2.52 and 1 at 2.55 Å), 1 Br at 2.77 Å and 2 Ag at 3.05 Å [AgS₃Br, with angles of 83, 102, 116 and 120°]", "Te": "3 S at 2.39 Å [TeS₃ trigonal pyramid]", "S": "1 Te at 2.39 Å and 3 Ag (2 at 2.52 and 1 at 2.55 Å)", "Br": "3 Ag at 2.77 Å"}, "lowest_mixture_of_other_formulas": [{"formula": "Ag2TeS3", "space_group": "Cc", "share_of_atoms": 0.75, "formation_energy_eV_per_atom": -0.085, "structure_is_from": "the Materials Project"}, {"formula": "AgBr", "space_group": "Fm-3m", "share_of_atoms": 0.25, "formation_energy_eV_per_atom": -0.436, "structure_is_from": "the Materials Project"}], "energy_above_that_mixture_meV_per_atom": 5}, "structure": {"cell": {"a": 7.854, "c": 11.275}, "sites": [["Ag", "9b", 0.1294, 0.8706, 0], ["Te", "3a", 0, 0, 0.6685], ["S", "9b", 0.1513, 0.8487, 0.7754], ["Br", "3a", 0, 0, 0.3316]], "relaxed_in": "r²SCAN+rVV10", "before_relaxation": {"source": "a calculated one, made by putting other elements into a structure from the Materials Project or the Crystallography Open Database and relaxing it with the learned potential PET-OMat", "space_group": "R3m", "cell": {"a": 8.047, "c": 11.251}, "sites": [["Ag", "9b", 0.1334, 0.8666, 0], ["Te", "3a", 0, 0, 0.6651], ["S", "9b", 0.1519, 0.8481, 0.7693], ["Br", "3a", 0, 0, 0.3315]]}}, "notes_on_the_results": {"notes": ["Through its 3 S and 1 Br, Ag shares corners with 8 Ag (Ag–S/Br–Ag 74 to 124°) and 3 Te. Through its 3 S, Te shares corners with 9 Ag.", "The formation energy is relative to fcc Ag, trigonal Te, orthorhombic S₈ and solid Br₂.", "No moments survive from a start with parallel spins.", "The band gap is indirect, from the zone-boundary point k = (0, 0, 1.5) to Γ. The least direct gap lies at Γ. Here k is in the reciprocal axes of the conventional cell."], "on_the_method": {"known_error": "On compounds with a large volume per atom in our tests, it missed measured formation enthalpies by 0.06 eV per atom and volumes by 1.7% on average. Its competing phases and elements may have used any of our builds. Put on one zero, their energies agreed within 0.13 meV per atom in nine of ten, but about one magnetic run in fifty ended in another state."}}, "run_times": {"relaxation_and_ground_state": ["The learned potential PET-MAD, first guess at the structure, which DFT may not use (8 atoms): 24 s on 4 vCPUs (AMD EPYC).", "r²SCAN+rVV10 single point, 3 runs (8 atoms): from 9 s (32 k-points) to 15 s (200 k-points) on 4 vCPUs (Intel Xeon), summing to 38 s.", "r²SCAN+rVV10 relaxation (8 atoms, 50 k-points, 6 steps): 21 s on 4 vCPUs (Intel Xeon).", "r²SCAN+rVV10 single point with band energies, 2 runs (8 atoms, 50 k-points): 15 s (bands at 17 k-points) and 26 s (bands at 60 k-points) on 4 vCPUs (Intel Xeon).", "r²SCAN+rVV10+SOC single point with band energies (8 atoms, 32 k-points, bands at 9 k-points): 16 s on 4 vCPUs (Intel Xeon).", "Together these used 9.3 vCPU-minutes."]}}